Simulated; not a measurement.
{"formula": "Ni8PtAs2", "space_group": "Cm", "property": "plasma frequency and Fermi velocity", "method": {"name": "r²SCAN", "program": "The DFT code and BoltzTraP2 26.3.1", "known_error": "In our tests on 28 metals, its plasma frequencies missed the measured ones by 13% in the median and were mostly too high, most of all in the magnets Fe and FeSn, at 1.7 and 2.6 times the measured."}, "notes": ["BoltzTraP2 interpolated the bands from 1216 irreducible k-points. The sums over the Fermi surface are at 300 K, without spin–orbit coupling. The plasma frequency is Drude's, unscreened. All electrons are taken to have one mean free path λ, which isn't calculated. Correlations that make electrons heavier are left out."], "structure": {"cell": {"a": 6.288, "b": 11.827, "c": 4.251, "beta": 123.67}, "sites": [["Ni", "2a", 0, 0, 0], ["Ni", "2a", 0.2413, 0, 0.7151], ["Ni", "4b", 0.1171, 0.3832, 0.9761], ["Ni", "4b", 0.2896, 0.1793, 0.1059], ["Ni", "4b", 0.3091, 0.3109, 0.6387], ["Pt", "2a", 0.538, 0, 0.4232], ["As", "4b", 0.0461, 0.1586, 0.3697]], "relaxed_in": "r²SCAN", "starting_structure": "a calculated one from the Alexandria database"}, "values": {"plasma_frequency_eV": 2.5, "rms_fermi_velocity_1e5_m_per_s": 1.89, "resistivity_times_mean_free_path_1e-16_ohm_m2": 16.0, "lowest_plasma_frequency_eV": 1.97, "highest_plasma_frequency_eV": 3.18, "resistivity_times_mean_free_path_along_best_axis_1e-16_ohm_m2": 10.3, "resistivity_times_mean_free_path_along_worst_axis_1e-16_ohm_m2": 24.4}, "ground_state": {"method": "r²SCAN", "program": "dft", "energy_above_hull_meV_per_atom": 101, "magnetic_order": "none"}, "notes_on_the_results": {"notes": ["The plasma frequency is 3.18 eV at 11° from c, 2.16 along b and 1.97 at 11° from the normal to the bc plane, with a root mean square of 2.50. On their own k-mesh, these sums have 0.80 states per eV and atom at the Fermi level.", "The resistivity times λ is 10.3 × 10⁻¹⁶ Ω m² at 10° from c, 20.3 along b and 24.4 at 10° from the normal to the bc plane, with a harmonic mean of 16.0."]}, "run_times": {"this_property": ["r²SCAN single point with band energies, 6 runs (11 atoms, 336 k-points): from 26 s (bands at 320 k-points) to 71 s (bands at 608 k-points) on 16 vCPUs, summing to 5.0 min.", "BoltzTraP2, band interpolation and Boltzmann transport, 3 runs (11 atoms): from 4 s (9 bands, 195 irreducible k-points) to 9 s (10 bands, 1,216 irreducible k-points) on 4 vCPUs (AMD EPYC), summing to 18 s.", "Together these used 80 vCPU-minutes."]}}